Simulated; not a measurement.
{"formula": "Ni2HfSb", "space_group": "P6_3/mmc", "property": "dilute substitutional solute", "of": {"solute": "Al"}, "method": {"name": "r²SCAN supercell, relaxed in a fixed cell and corrected for its strain", "program": "dft", "known_error": "In pure non-magnetic metals, plain r²SCAN missed 22 measured heats of solution by 0.13 eV on average and up to 0.5, 32 changes of volume by 0.6 Å³ and up to 3.8, with transition metals' the worst, and 18 bindings with a vacancy by 0.07 eV and up to 0.2, and all three heats at saturation were 0.3 to 0.7 eV too high; no compound was checked."}, "notes": ["One atom of Al took the place of one of Sb or Hf or Ni in a supercell of 64 atoms that repeats every 11.0 Å, and the atoms were relaxed in the fixed cell. Each of three unlike sites was calculated.", "The values leave out spin–orbit coupling."], "caution": "The crystal's structure or ground state is in some doubt; see the notes after the results.", "values": {"replaces": "Sb", "heat_of_solution_from_its_element_eV": -1.02, "chemical_potential_of_the_replaced_atom_for_that_heat_from_its_element_eV": -0.44, "heat_of_solution_at_saturation_eV": 0.46, "change_of_volume_Å3_per_solute_atom": -5.1}, "structure": {"cell": {"a": 4.178, "c": 8.232}, "sites": [["Ni", "4f", "1/3", "2/3", 0.5966], ["Hf", "2c", "1/3", "2/3", 0.25], ["Sb", "2a", 0, 0, 0]], "relaxed_in": "r²SCAN", "starting_structure": "a calculated one from the Materials Project"}, "ground_state": {"method": "r²SCAN", "program": "dft", "energy_above_hull_meV_per_atom": 50, "magnetic_order": "none"}, "notes_on_the_results": {"notes": ["Its heat of solution on Sb is −1.02 eV, counted from fcc Al (space group Fm-3m), so dissolving it gives off heat. By these energies the host lies above a mixture of other phases, and so can't grow in equilibrium. The conditions that those would set stand in for its growth, with a chemical potential, counted from the element at 0 K, of −0.44 eV for Sb. The heat would be 0.00 eV on Hf and 1.02 eV on Ni. At saturation the heat on Sb is 0.46 eV, with chemical potentials, counted from the elements at 0 K, of −1.48 eV for Al and −0.44 eV for Sb, in equilibrium with solid HfNi₃ from the Materials Project, solid NiSb from the Materials Project, solid Hf₃Ni₄Sb₄ from OQMD and solid Ni₃Al from the Materials Project. That heat depends on how stable solid Hf₃Ni₄Sb₄ really is, for which only a predicted structure was used. The higher the heat at saturation, the less dissolves. The host lies 50 meV per atom above its competing phases of other formulas, and is taken as level with them for the chemical potentials, which is a convention: setting them by the host and some of those phases could move a heat by many times that much.", "With the Al on Sb, relaxing moves the nearest atoms: 6 Ni by 0.11 Å inwards. The Al stays on the site, and as nearest neighbours has 6 Ni at 2.43 Å. By the cell's stress and the host's bulk modulus, each atom of Al would shrink the crystal by 5.1 Å³, or 33% of a mean atom's volume. This state has no moments, and no run started with one on the solute.", "On Hf the Al would change the volume by −2.9 Å³, and has 8 Ni at 2.65 to 2.79 Å and 6 Sb at 3.20 Å. On Ni it would change the volume by +8.0 Å³, and has 4 Ni at 2.33 to 2.74 Å, 3 Sb at 2.68 Å and 4 Hf at 2.87 to 2.90 Å.", "No site between the atoms was calculated. Each cell was relaxed again after the Al had been pushed 0.3 Å off its place, so that no symmetry could hold it. That gained no more than 0.02 eV. A lower form may still have been missed. Zero-point motion and the entropy of vibrations are left out.", "The remaining notes are on the crystal's structure and ground state.", "Learned potentials relaxed some other structures of this formula and put them higher, and DFT didn't calculate them, so one may still be lower."]}, "run_times": {"this_property": ["Choice of a supercell: 3 s on 16 vCPUs (Intel Xeon).", "r²SCAN single point, 3 runs (8 atoms, 1,152 k-points): 28 to 42 s each on 4 vCPUs, summing to 99 s.", "r²SCAN single point, 6 runs (64 atoms): from 62 s (16 k-points, spin-polarised) to 4.3 min (144 k-points) on 16 vCPUs (AMD EPYC), summing to 14 min.", "r²SCAN relaxation in a fixed cell, 9 runs (64 atoms, 16 k-points): from 29 s (4 steps) to 2.0 min (5 steps) on 16 vCPUs, summing to 12 min.", "Together these used 7.1 vCPU-hours.", "Its runs, timed or not, include those on the perfect crystal, but not any shared ones behind its elements' energies and its competing phases."]}}